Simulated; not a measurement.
{"material": "amorphous C₇₀H₃₀ at 1.951 g/cm³", "nominal_atomic_percent": {"C": 70.0, "H": 30.0}, "how_its_cells_were_made": "Learned potentials (NEPs) cooled 6 melts of about 127 atoms (starting temperature 4000 K) at 35 K/ps, at the stated density. Of several coolings of each, the amorphous one of lowest energy was annealed by the learned potential PET-MAD. The amorphous ones were 3 from NEP89. VASP, in r²SCAN+rVV10 without spin, then relaxed each glass's atoms at 0 K. Springs hindered gas molecules from forming while it was hot. The density is an input. So fast a quench leaves far more dangling bonds than a real film has, and the composition may really crystallise or unmix.", "cells": 3, "density": {"method": "It's an input.", "g_per_cm3": 1.95}, "pressure": {"method": "The static pressure at that density, in r²SCAN+rVV10 by our DFT code.", "known_error": "It was within 1.5 GPa of VASP's in 19 films. It depends on the quench, and isn't a prediction of a deposited film's stress.", "gpa": 4.4}, "thermal_conductivity": {"method": "Calculated by the harmonic theory of Allen and Feldman, in r²SCAN+rVV10 without spin, by our plane-wave PAW DFT code. That relaxed each cell's atoms again at its volume, to 0.003 eV/Å, and found its force constants by perturbation theory, at 500 eV and the k-point (¼, ¼, ¼). They were interpolated to 4×4×4 wavevectors. The long-ranged forces of the Born charges are left out in every cell, and the levels there are smeared by 0.05 eV. A mode's diffusivity sums its couplings to the others by the heat flux, and we gave that sum's delta function a Gaussian's standard deviation of 2.5 to 2.6 meV, which is four spacings of the lower half of the modes. The modes have Bose–Einstein statistics, and the structure is frozen at every temperature. Anharmonicity, the long free paths of sound waves, any electrons' heat and a film's interfaces are left out.", "known_error": "It failed its check, and can read far too low. For 17 films of silicon nitride, silicon and carbon at room temperature, it gave a median 0.7 of the measured value, and 0.4 to 1.0 for eight in ten. It told them apart no better than one constant does. Hydrogenated silicon came out at a third of the measured value, and a bulk diamond-like carbon at under a tenth. Three carbon films read 0.8 to 1.5 at room temperature, and 0.4 to 0.9 at 100 K.", "numerical_tests": "In tests on ten networks' cells, more k-points moved the value at 300 K by 1% or less, and the Born charges' forces by up to 3%. Twice the atoms raised silicon's by 11%. VASP's force constants, with our own sum, agreed within about 1% in one cell.", "cautions": ["Some of these results are doubtful; see the notes after them."], "at_300_k_w_per_m_k": 1.32, "its_standard_error_over_the_cells": 0.02, "by_cell_at_300_k_w_per_m_k": {"1": 1.36, "2": 1.31, "3": 1.3}, "thermal_diffusivity_at_300_k_mm2_per_s": 0.743, "by_temperature_w_per_m_k": {"100 K": 0.405, "150 K": 0.674, "200 K": 0.922, "250 K": 1.14, "300 K": 1.32, "400 K": 1.6, "500 K": 1.8, "600 K": 1.93}, "notes_on_the_results": {"cautions": ["In cells 2 and 3, halving or doubling the Gaussian changes the value at 100 K by 10 to 13%.", "Cell 1: Its response to a field was very uneven, or off by over 10% by the program's estimate, so it was run again without the field."]}}, "minimum_thermal_conductivity": {"method": "Cahill and Pohl's formula, for comparison, with the speeds of sound from Voigt's averages of VASP's r²SCAN+rVV10 elastic constants. For those a learned potential proposed how the ions follow a strain.", "known_error": "For 17 films, the value at 300 K was a median 0.75 of the measured one, and 0.55 to 1.5 for eight in ten. It told them apart no better than one constant does.", "longitudinal_and_transverse_speeds_km_per_s": [10.6, 5.93], "at_300_k_w_per_m_k": 1.9, "at_high_temperature_w_per_m_k": 3.3}, "thermodynamics": {"method": "Our harmonic sums over the same r²SCAN+rVV10 modes of our DFT code, at constant volume.", "known_error": "They weren't checked against measurements. They leave out anharmonicity, expansion, the glass transition and the configurational entropy.", "heat_capacity_j_per_g_k": {"100 K": 0.195, "150 K": 0.364, "200 K": 0.546, "250 K": 0.731, "300 K": 0.914, "400 K": 1.25, "500 K": 1.53, "600 K": 1.75}, "vibrational_entropy_at_300_k_j_per_k_and_mole_of_atoms": 5.49, "zero_point_energy_mev_per_atom": 209.0}, "vibrations": {"method": "Our sums over the same harmonic r²SCAN+rVV10 modes and Allen–Feldman diffusivities of our DFT code, with the cells pooled. A participation ratio is 1 where all atoms share a mode's energy equally.", "known_error": "They weren't checked against measurements. In four cells of various glasses, VASP's wavenumbers agreed within about 5 cm⁻¹ (root mean square). So small a cell describes the lowest band poorly, and overstates a localised mode's participation ratio.", "columns": ["per cent of the modes", "their mean diffusivity in mm²/s", "per cent of the conductivity at 300 K", "their mean participation ratio at Γ"], "by_wavenumber_per_cm": {"0 to 200": [4.9, 1.216, 24.0, 0.32], "200 to 400": [10.3, 0.864, 31.4, 0.38], "400 to 600": [11.3, 0.739, 22.4, 0.42], "600 to 800": [12.7, 0.61, 14.0, 0.38], "800 to 1000": [11.5, 0.41, 5.2, 0.28], "1000 to 1200": [9.8, 0.307, 1.9, 0.28], "1200 to 1400": [15.3, 0.158, 0.8, 0.22], "1400 to 1600": [11.8, 0.088, 0.2, 0.13], "1600 to 1800": [2.4, 0.031, 0.0, 0.06], "1800 to 2000": [0.1, 0.0, 0.0, 0.02], "2600 to 2800": [0.2, 0.0, 0.0, 0.01], "2800 to 3000": [1.2, 0.001, 0.0, 0.01], "3000 to 3200": [5.8, 0.003, 0.0, 0.02], "3200 to 3400": [2.8, 0.001, 0.0, 0.01]}}, "notes_on_the_results": {"remarks": ["3 of the 6 melts ended with crystallites or stacked layers, and are left out."]}, "run_times": ["r²SCAN+rVV10 relaxation, perturbation theory with a field and Allen–Feldman sums in our DFT code (127 atoms): 698 s on 16 vCPUs (AMD EPYC).", "r²SCAN+rVV10 relaxation, perturbation theory and Allen–Feldman sums in our DFT code, 3 runs (127 atoms): 503 to 581 s each on 16 vCPUs (AMD EPYC, Intel Xeon)."]}